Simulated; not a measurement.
{"formula": "SnSiP3", "space_group": "Pnma", "property": "electric field gradients and quadrupole couplings", "method": {"name": "r²SCAN", "program": "dft", "known_error": "In our tests on 74 crystals, 83 quadrupole couplings of various elements lay typically 10% from the measured ones, and within 25% four times in five, though small ones can be far off."}, "notes": ["The gradients are for atoms at rest. Vzz is the tensor's principal value of largest size. A site's number counts its element's sites in the structure's order.", "Spin–orbit coupling is left out, which can move the gradients at and beside Sn. In our tests it moved some heavy elements' by next to nothing, and Bi's in Bi₂Se₃ by over half."], "caution": "Some of these results are doubtful; see the notes after them.", "values": {"sites": {"Sn": {"Vzz_1e21_V_per_m2": 5.65, "asymmetry": 0.57}, "Si": {"Vzz_1e21_V_per_m2": 0.74, "asymmetry": 0.06}, "P1": {"Vzz_1e21_V_per_m2": -3.24, "asymmetry": 0.82, "Vzz_axis": "at 51° to its shortest bond (to Si)"}, "P2": {"Vzz_1e21_V_per_m2": 4.52, "asymmetry": 0.86, "Vzz_axis": "at 22° to its shortest bond (to P)"}}}, "structure": {"cell": {"a": 6.314, "b": 10.292, "c": 6.547}, "sites": [["Sn", "4a", 0, 0, 0], ["Si", "4c", 0.0198, 0.25, 0.416], ["P", "4c", 0.3832, 0.25, 0.4029], ["P", "8d", 0.0881, 0.5707, 0.4115]], "relaxed_in": "r²SCAN", "starting_structure": "a calculated one from the Alexandria database"}, "ground_state": {"method": "r²SCAN", "program": "dft", "energy_above_hull_meV_per_atom": 32, "magnetic_order": "none"}, "notes_on_the_results": {"notes": ["By Löwdin's projections, P1's p orbital along the axis of Vzz holds 1.33 electrons, and the two across it 1.19 each on average; P2's p orbital along the axis of Vzz holds 1.02 electrons, and the two across it 1.27 each on average. These counts move charge from anions to cations, so they compare only between sites with like neighbours, and to about 0.03 electron. In our tests such counts followed large changes of a gradient, but not always those of about 10%.", "At Sn and Si, a coarser mesh of k-points may change the gradient by up to a quarter, or by 0.04 × 10²¹ V/m² where it is small.", "Where the asymmetry is near 1, Vzz's sign and axis say little."]}, "run_times": {"this_property": ["r²SCAN single point with electric field gradients, 2 runs (20 atoms): 14 s (216 k-points) and 16 s (480 k-points) on 16 vCPUs (AMD EPYC).", "r²SCAN single point (20 atoms, 216 k-points): 15 s on 16 vCPUs (AMD EPYC).", "Together these used 12 vCPU-minutes."]}}